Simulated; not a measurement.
{"material": "amorphous SiO₂/largely crystalline HfO₂ with an oxide layer of Sn, at 3.6×10¹⁴ cations/cm²", "family": "thinner and thicker dipole layers between amorphous silica and largely crystalline hafnia", "design": {"dopant": "Sn", "codopant": null, "share": 50, "cations": 4}, "added_cations_1e14_per_cm2": {"Sn": 3.63}, "method": "Learned potentials made this structure. NEP89 quenched the two films, and PET-MAD relaxed them, and then, with every mass set to 25 u, melted the middle of the stack at 5000 K, held it at 3200 K for 4.5 ps, cooled it to 1400 K in 9 ps and then to 100 K, and relaxed it. r²SCAN at 500 eV (PAW, Γ point, dipole correction) then relaxed it for up to 12 steps, towards 0.12 eV/Å. Atoms tagged 0 stayed where the potentials put them, and those tagged 2 moved as one body. The undoped stacks' and crystalline oxides' values were calculated beforehand in the DFT code, with the same PAW files. A threshold shift is the vacuum step of a blank, which is the same stack with a layer of HfO₂, less this stack's. The blank's layer has as many cations as this one. What HSE06 adds to the blank is taken from a blank with eight. No cell was tested for whether bonds still join the silica to the hafnia.", "check_against_measurements": "At this dose the method failed its check. With La, Al and Y, mean shifts from the blank were 0.165 V off, where predicting no shift gives 0.166, though the three came out in the measured order. From the stack with no layer, which wasn't the check's zero, they were 0.05 V off. The measured values were interpolated or scaled from other doses, and the other elements and quantities are unchecked at this one. No measured shift was compared for Sn.", "limits": "There is no silicon channel, gate metal or fixed charge, and the layer was put at the interface by hand. The potentials have no explicit long-range electrostatics. PET-MAD's energies favour large dipoles more than r²SCAN's do, so it probably exaggerates differences between layers. The slab's free faces can set its gap. The melt's height is fixed by an assumed volume for each oxide, which the added thickness mostly repeats.", "note": "This is one small glass. Its step scatters from glass to glass by 0.6 to 1.2 V, depending on the layer, so only the mean of many is a prediction. A state's shares are as the DFT code divides it among the atoms, and another division would give other shares.", "zero_of_the_shifts": "The blank only adds HfO₂ to HfO₂, which should shift nothing, yet its vacuum step lies 0.21 ± 0.05 V from that of the stack with no layer, for an unknown cause. So the zero of these shifts is unsure by about that much, and those from the blank were mostly more negative than the measured ones. This layer's mean shift is negative from the blank and positive from the stack with no layer, so the calculation doesn't show which way it moves a threshold.", "threshold_shift_of_all_cells_V": {"mean": -0.082, "standard_error": 0.066, "cells": 118, "mean_from_the_stack_with_no_layer": 0.111}, "r2SCAN": {"vacuum_step_hafnia_less_silica_eV": -2.501, "slab_gap_eV": 1.112, "highest_filled_state_shares": {"Si": 0.06, "O": 0.93, "Hf": 0.0, "Sn": 0.0}, "lowest_empty_state_shares": {"Si": 0.02, "O": 0.57, "Hf": 0.07, "Sn": 0.34}, "threshold_shift_V": 1.32, "largest_force_left_eV_per_angstrom": 0.104, "dopants": {"Sn": {"effective_coordination_number": 4.61, "oxygen_bond_angstrom": 2.018, "share_of_its_oxygens_on_Si": 0.44, "share_of_its_oxygens_on_Hf": 0.5}}, "Si_O_Si_bridges": 40, "oxygens_on_one_Si": 15, "O_O_bonds": 0}, "structure_from_the_learned_potentials": {"cell_angstrom": [10.5, 10.5, 28.0], "elements": "Si Si O O O Si O Si Si O O Si O O Si O O O O O O Si O O Si Si Si Si O O O Si O O O O Si O Si O O O O O Si O O O Si O O Si O Si O O Si O O O Si O Si O O O O O Si O Si O O O O Hf O Hf O Hf O O Hf O Hf Hf O O Hf O O O Hf O Hf O Hf O O O Hf O Hf O Hf Hf O Hf O O O O O O O O O O O O Hf O O O O Hf Hf O O Hf O O O Hf Hf Hf O Hf O O Hf O O O O O O O Sn Sn O Sn O O Sn O", "tags": "011011000100011110110110101111011001110111111100100100111010000011000100212111112222122221121212211111221112212111212121221212121222212221112211111111111111", "positions_angstrom": [[5.265, 9.789, 6.24], [7.605, 5.722, 9.286], [9.575, 10.422, 16.903], [4.364, 3.748, 6.645], [8.665, 5.193, 10.436], [1.746, 7.297, 14.114], [2.082, 4.79, 7.296], [4.171, 7.804, 8.254], [0.012, 1.104, 6.967], [3.944, 9.63, 12.589], [4.382, 6.175, 7.973], [0.307, 8.926, 5.976], [2.952, 1.602, 7.45], [0.335, 4.594, 17.066], [8.494, 9.305, 10.815], [7.646, 1.624, 12.065], [2.222, 3.427, 15.412], [5.263, 8.869, 7.618], [7.694, 2.257, 9.464], [9.773, 2.776, 10.866], [6.665, 4.502, 8.766], [4.308, 8.16, 13.114], [1.794, 2.96, 9.241], [0.81, 10.486, 6.079], [0.082, 0.58, 15.788], [8.231, 9.89, 6.212], [10.462, 9.531, 13.012], [5.802, 7.918, 10.656], [2.308, 8.128, 15.375], [2.458, 2.714, 11.932], [0.596, 0.721, 8.465], [6.43, 2.637, 12.466], [1.232, 5.867, 14.637], [3.448, 6.298, 5.604], [4.139, 8.991, 5.314], [6.871, 9.161, 10.72], [2.356, 3.919, 10.86], [5.879, 3.246, 11.071], [2.056, 1.378, 8.783], [3.003, 7.157, 13.113], [9.228, 8.239, 9.822], [0.933, 10.285, 12.006], [6.606, 6.71, 10.021], [5.24, 1.969, 13.326], [10.028, 4.314, 10.377], [2.641, 1.081, 14.048], [1.498, 8.148, 5.185], [10.365, 4.466, 8.772], [8.556, 1.72, 10.706], [6.758, 9.815, 5.554], [2.825, 8.132, 7.395], [6.339, 3.129, 9.524], [8.307, 6.558, 8.065], [2.994, 7.885, 5.788], [4.405, 8.123, 9.818], [2.802, 0.667, 10.015], [8.208, 4.732, 13.993], [8.932, 0.849, 6.604], [9.021, 9.184, 12.345], [9.318, 9.075, 5.286], [3.603, 5.219, 6.865], [0.397, 2.699, 6.857], [4.455, 2.186, 7.252], [5.073, 0.924, 6.415], [3.55, 4.732, 10.34], [0.926, 4.711, 11.103], [5.297, 2.321, 8.651], [10.45, 8.149, 7.394], [1.056, 3.74, 7.965], [5.398, 7.48, 12.138], [9.045, 8.014, 8.223], [8.076, 9.159, 7.646], [2.062, 5.709, 22.756], [5.526, 9.888, 19.185], [9.058, 5.709, 22.752], [8.845, 8.572, 17.566], [5.162, 4.09, 15.363], [3.91, 5.936, 18.726], [3.782, 4.338, 17.549], [7.31, 0.78, 18.66], [9.051, 2.9, 22.812], [2.057, 0.459, 22.762], [0.309, 1.751, 22.39], [0.313, 0.497, 20.806], [8.893, 3.407, 17.332], [9.064, 9.588, 21.292], [9.063, 0.46, 22.763], [0.308, 3.224, 21.003], [3.81, 6.999, 22.388], [7.3, 2.141, 17.121], [7.295, 7.328, 17.095], [5.559, 8.149, 22.815], [7.296, 5.979, 18.741], [5.555, 0.459, 22.748], [2.056, 8.686, 17.169], [7.318, 0.492, 20.806], [2.061, 4.337, 21.284], [9.254, 1.91, 18.745], [1.906, 4.673, 19.165], [1.994, 1.868, 18.599], [5.596, 3.342, 17.431], [7.205, 4.659, 17.215], [9.055, 4.334, 21.286], [7.296, 5.745, 20.806], [0.323, 6.084, 18.658], [3.844, 0.66, 18.576], [7.441, 6.096, 14.422], [5.553, 4.339, 21.288], [2.062, 2.901, 22.813], [4.677, 6.709, 16.893], [2.06, 8.151, 22.814], [9.024, 7.121, 19.01], [1.984, 9.848, 19.113], [5.503, 1.859, 18.898], [7.314, 8.47, 21.003], [8.88, 4.111, 15.391], [5.555, 5.707, 22.766], [9.066, 9.819, 19.196], [3.798, 0.49, 20.801], [9.072, 4.623, 19.037], [5.56, 9.58, 21.285], [5.552, 2.899, 22.813], [0.164, 7.754, 17.229], [3.811, 8.466, 20.995], [1.392, 0.107, 16.672], [3.805, 1.75, 22.382], [0.358, 4.178, 14.763], [3.807, 3.213, 20.987], [5.633, 4.602, 19.167], [7.309, 6.998, 22.39], [0.313, 8.47, 20.993], [0.314, 5.746, 20.801], [7.302, 3.219, 20.993], [0.291, 0.588, 18.666], [0.313, 7.003, 22.384], [2.061, 9.587, 21.286], [3.814, 5.742, 20.804], [5.605, 8.508, 17.6], [3.913, 9.578, 17.27], [4.198, 1.866, 16.726], [7.305, 1.753, 22.384], [9.065, 8.149, 22.816], [10.419, 2.197, 16.029], [2.243, 7.087, 18.485], [7.091, 3.818, 13.331], [7.133, 9.818, 17.282], [5.587, 7.203, 19.143], [5.058, 7.903, 14.589], [2.7, 0.663, 12.072], [2.037, 3.462, 17.435], [9.008, 0.246, 10.314], [5.636, 6.09, 15.214], [0.502, 8.088, 13.489], [10.26, 10.486, 14.351], [3.895, 2.399, 14.743], [9.637, 4.696, 13.221]]}, "structure_after_r2SCAN": {"cell_angstrom": [10.5, 10.5, 28.0], "elements": "Si Si O O O Si O Si Si O O Si O O Si O O O O O O Si O O Si Si Si Si O O O Si O O O O Si O Si O O O O O Si O O O Si O O Si O Si O O Si O O O Si O Si O O O O O Si O Si O O O O Hf O Hf O Hf O O Hf O Hf Hf O O Hf O O O Hf O Hf O Hf O O O Hf O Hf O Hf Hf O Hf O O O O O O O O O O O O Hf O O O O Hf Hf O O Hf O O O Hf Hf Hf O Hf O O Hf O O O O O O O Sn Sn O Sn O O Sn O", "tags": "011011000100011110110110101111011001110111111100100100111010000011000100212111112222122221121212211111221112212111212121221212121222212221112211111111111111", "positions_angstrom": [[5.265, 9.789, 6.24], [7.586, 5.734, 9.284], [9.271, 10.749, 16.749], [4.364, 3.748, 6.645], [8.654, 5.204, 10.418], [1.663, 7.5, 14.08], [2.082, 4.79, 7.296], [4.171, 7.804, 8.254], [0.012, 1.104, 6.967], [3.957, 9.832, 12.49], [4.382, 6.175, 7.973], [0.307, 8.926, 5.976], [2.952, 1.602, 7.45], [0.073, 4.915, 16.909], [8.43, 9.344, 10.769], [7.596, 1.725, 12.121], [1.953, 3.581, 15.277], [5.263, 8.869, 7.618], [7.667, 2.313, 9.512], [9.751, 2.803, 10.911], [6.665, 4.502, 8.766], [4.257, 8.38, 13.066], [1.796, 2.966, 9.25], [0.81, 10.486, 6.079], [-0.215, 0.889, 15.63], [8.231, 9.89, 6.212], [10.326, 9.711, 12.96], [5.769, 7.931, 10.65], [2.209, 8.227, 15.407], [2.538, 2.802, 11.926], [0.596, 0.721, 8.465], [6.336, 2.709, 12.475], [1.141, 6.036, 14.477], [3.448, 6.298, 5.604], [4.139, 8.991, 5.314], [6.816, 9.19, 10.657], [2.367, 3.994, 10.828], [5.779, 3.249, 11.061], [2.056, 1.378, 8.783], [2.919, 7.421, 13.076], [9.208, 8.276, 9.82], [0.831, 10.416, 11.952], [6.598, 6.703, 10.075], [5.178, 2.069, 13.398], [10.016, 4.329, 10.373], [2.513, 1.15, 14.01], [1.498, 8.148, 5.185], [10.365, 4.466, 8.772], [8.509, 1.774, 10.755], [6.758, 9.815, 5.554], [2.825, 8.132, 7.395], [6.298, 3.153, 9.534], [8.307, 6.558, 8.065], [2.994, 7.885, 5.788], [4.378, 8.121, 9.819], [2.798, 0.686, 10.017], [8.0, 4.999, 13.836], [8.932, 0.849, 6.604], [8.919, 9.234, 12.313], [9.318, 9.075, 5.286], [3.603, 5.219, 6.865], [0.397, 2.699, 6.857], [4.455, 2.186, 7.252], [5.073, 0.924, 6.415], [3.516, 4.84, 10.298], [0.904, 4.715, 11.123], [5.297, 2.321, 8.651], [10.45, 8.149, 7.394], [1.056, 3.74, 7.965], [5.341, 7.596, 12.161], [9.045, 8.014, 8.223], [8.076, 9.159, 7.646], [1.751, 6.08, 22.598], [5.239, 10.23, 19.006], [8.746, 6.08, 22.595], [8.549, 8.901, 17.402], [4.867, 4.359, 15.224], [3.611, 6.269, 18.564], [3.477, 4.625, 17.433], [7.007, 1.102, 18.5], [8.74, 3.27, 22.654], [1.745, 0.829, 22.604], [-0.002, 2.121, 22.232], [0.001, 0.868, 20.649], [8.589, 3.748, 17.175], [8.753, 9.959, 21.135], [8.751, 0.831, 22.606], [-0.003, 3.594, 20.846], [3.498, 7.37, 22.231], [7.012, 2.474, 16.986], [7.019, 7.646, 16.917], [5.248, 8.52, 22.658], [6.975, 6.336, 18.573], [5.244, 0.829, 22.591], [1.735, 9.009, 17.065], [7.006, 0.862, 20.648], [1.749, 4.707, 21.127], [8.969, 2.259, 18.592], [1.593, 5.008, 19.014], [1.693, 2.197, 18.438], [5.299, 3.656, 17.287], [6.891, 4.999, 17.042], [8.744, 4.705, 21.129], [6.984, 6.116, 20.648], [0.014, 6.422, 18.508], [3.566, 0.992, 18.412], [7.19, 6.353, 14.196], [5.241, 4.71, 21.131], [1.751, 3.272, 22.655], [4.456, 6.921, 16.764], [1.748, 8.522, 22.656], [8.71, 7.473, 18.864], [1.662, 10.189, 18.973], [5.215, 2.207, 18.776], [7.003, 8.84, 20.846], [8.66, 4.513, 15.282], [5.244, 6.078, 22.609], [8.756, 10.166, 19.038], [3.486, 0.86, 20.643], [8.77, 4.982, 18.867], [5.249, 9.951, 21.127], [5.241, 3.27, 22.655], [-0.14, 8.062, 17.074], [3.5, 8.836, 20.838], [1.089, 0.417, 16.525], [3.493, 2.12, 22.224], [0.133, 4.43, 14.629], [3.496, 3.584, 20.83], [5.336, 4.957, 19.013], [6.998, 7.369, 22.232], [0.001, 8.84, 20.836], [0.003, 6.117, 20.644], [6.991, 3.59, 20.836], [-0.017, 0.936, 18.507], [0.001, 7.374, 22.226], [1.75, 9.958, 21.129], [3.503, 6.113, 20.647], [5.3, 8.831, 17.371], [3.596, 9.879, 17.15], [3.954, 2.132, 16.601], [6.994, 2.123, 22.227], [8.754, 8.52, 22.658], [10.088, 2.501, 15.855], [1.937, 7.423, 18.379], [6.94, 3.963, 13.281], [6.831, 10.141, 17.123], [5.277, 7.574, 18.967], [4.954, 8.203, 14.577], [2.619, 0.753, 12.028], [1.74, 3.786, 17.287], [8.94, 0.303, 10.328], [5.449, 6.325, 15.105], [0.402, 8.34, 13.574], [10.012, 10.762, 14.203], [3.664, 2.599, 14.59], [9.438, 4.941, 13.087]]}, "run_times": ["melt and quench of 2 cells with the learned potential PET-MAD, 64 runs (156 atoms): 2,024 to 5,084 s each on 4 vCPUs (AMD EPYC, Intel Xeon).", "r²SCAN relaxation, 128 runs (156 atoms): 91 to 918 s each on 16 vCPUs (AMD EPYC, Intel Xeon).", "HSE06 single point, 4 runs (156 atoms): 401 to 711 s each on 16 vCPUs (AMD EPYC, Intel Xeon)."]}